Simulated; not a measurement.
{"material": "amorphous Ga₀.₇Ti₀.₃O₁.₆₅ on InGaAs₂", "family": "amorphous insulators on silicon, germanium and other cubic channels", "design": {"channel": "InGaAs2", "host": "Ga", "guest": "Ti", "share": 0.3, "nitrogen": 0}, "what": "one cell of amorphous Ga₀.₇Ti₀.₃O₁.₆₅", "formula": "Ga30Ti13O71", "method": "Quenched from the melt with the learned potential PET-MAD, which also gave the vibrations, and relaxed with its cell in r²SCAN (our DFT code). The gap with vibrations is from one snapshot, so its difference from the gap at rest is noisy. A gap is at Γ. It passes over one filled level for every 20 anions, and up to as many empty ones that are spread over fewer than ten atoms. The optical permittivity is from r²SCAN in VASP.", "check_against_measurements": {"summary": "This method failed its check, against internal photoemission from one group on 12 channels and photoemission from seven groups on silicon. Between channels, a change in the insulator's conduction edge over the channel's valence edge was 0.68 eV off (root mean square), where 0.5 was allowed and predicting no change gives 0.70. A change of insulator was 0.69 eV off for electrons, against 0.64, and 0.87 for holes, against 0.92. Without silica, both were about twice as far off as predicting no change. Against internal photoemission, the conduction edges of insulators other than silica lay 0.5 eV too low on silicon, on average, and 0.5 eV too high on germanium. Barriers for holes were 0.7 eV too high on average, and Al₂O₃'s and HfO₂'s on silicon 0.9 to 2.3 eV too high. Nine of the alloy channels weren't compared, SiGe among them. The channel's gap, which the barrier for electrons subtracts, is unchecked, as are the density, the permittivity and the bonds.", "properties": {}}, "caveats": ["By our own rule, a cell is partly crystallised if its cations' strongest Bragg peak is over half a perfect crystal's. Glassy ones have 0.15 to 0.4 of it, and some lie between.", "The hybrid's gaps of these glasses can miss those of real films by about 2 eV either way. Silica's is 9.9 eV against a measured 8.9 (Afanas'ev and Stesmans, 2000)."], "quench_ps": 14.7, "partly_crystallised": false, "density_g_cm3": 4.435, "optical_permittivity_zz": 3.67, "gap_ev": {"r2scan": 3.651, "hse06": 4.813, "dielectric_dependent_pbe0": 5.789, "dielectric_dependent_pbe0_with_vibrations": 5.594}, "cations": {"Ga": {"anions_around": 4.467, "median_bond_angstrom": 1.877}, "Ti": {"anions_around": 5.308, "median_bond_angstrom": 1.928}}, "largest_force_left_ev_angstrom": 0.069, "structure_from_learned_potential": {"lattice_angstrom": [[11.325, 0.0, 0.0], [0.0, 11.325, 0.0], [0.0, 0.0, 11.325]], "sites_fractional": [["O", 0.4215, 0.8485, 0.2838], ["O", 0.4745, 0.2867, 0.299], ["O", 0.9028, 0.5372, 0.2511], ["O", 0.4538, 0.8381, 0.9951], ["Ga", 0.9433, 0.395, 0.7785], ["Ga", 0.1482, 0.2595, 0.154], ["Ga", 0.4134, 0.9253, 0.7239], ["Ga", 0.7613, 0.5528, 0.3412], ["O", 0.573, 0.6832, 0.1882], ["O", 0.0112, 0.9583, 0.67], ["O", 0.0934, 0.6279, 0.0829], ["Ga", 0.6787, 0.0577, 0.0973], ["O", 0.3019, 0.053, 0.3602], ["O", 0.6713, 0.6478, 0.8127], ["O", 0.5659, 0.4046, 0.5066], ["Ti", 0.5599, 0.7624, 0.8912], ["Ga", 0.9305, 0.7932, 0.7065], ["O", 0.0191, 0.8543, 0.0161], ["O", 0.4528, 0.0412, 0.1393], ["Ga", 0.9309, 0.545, 0.5638], ["O", 0.9318, 0.327, 0.3764], ["Ga", 0.2322, 0.7489, 0.7514], ["O", 0.9244, 0.1424, 0.5434], ["Ga", 0.1973, 0.4026, 0.9103], ["O", 0.7171, 0.2204, 0.4396], ["O", 0.8326, 0.7806, 0.1346], ["Ga", 0.6077, 0.3268, 0.3755], ["O", 0.9136, 0.2786, 0.0958], ["O", 0.5272, 0.0669, 0.382], ["O", 0.9382, 0.3871, 0.6169], ["O", 0.6761, 0.9516, 0.2226], ["O", 0.2822, 0.988, 0.0055], ["O", 0.1258, 0.2816, 0.9918], ["Ga", 0.0639, 0.6412, 0.9127], ["O", 0.2557, 0.6556, 0.3377], ["O", 0.8337, 0.8734, 0.8147], ["O", 0.779, 0.5259, 0.5004], ["O", 0.6607, 0.7417, 0.5864], ["O", 0.5684, 0.3524, 0.8111], ["Ga", 0.4224, 0.9475, 0.4162], ["Ti", 0.9502, 0.6689, 0.1582], ["Ga", 0.1225, 0.0253, 0.7672], ["O", 0.6861, 0.4274, 0.2692], ["Ti", 0.9479, 0.9826, 0.52], ["O", 0.7409, 0.717, 0.344], ["O", 0.5903, 0.0538, 0.962], ["O", 0.0651, 0.7331, 0.7734], ["O", 0.0584, 0.5443, 0.4609], ["Ga", 0.6865, 0.794, 0.2017], ["O", 0.9062, 0.8135, 0.5441], ["Ti", 0.4572, 0.3799, 0.9175], ["Ga", 0.0237, 0.4479, 0.3241], ["Ti", 0.7629, 0.3207, 0.1221], ["O", 0.9009, 0.6583, 0.9544], ["O", 0.1443, 0.393, 0.2423], ["O", 0.3889, 0.2332, 0.9326], ["O", 0.4152, 0.7593, 0.7589], ["Ga", 0.1591, 0.0112, 0.2965], ["Ga", 0.5724, 0.537, 0.1087], ["O", 0.2654, 0.6849, 0.6011], ["Ti", 0.4401, 0.4167, 0.596], ["Ga", 0.7204, 0.2796, 0.8329], ["O", 0.7868, 0.4393, 0.8067], ["Ga", 0.1752, 0.7227, 0.2093], ["O", 0.9047, 0.2484, 0.8315], ["O", 0.3042, 0.4568, 0.0234], ["O", 0.0253, 0.7396, 0.272], ["Ti", 0.6997, 0.9955, 0.844], ["O", 0.7109, 0.1287, 0.7648], ["O", 0.7059, 0.1761, 0.2088], ["O", 0.4068, 0.2569, 0.6214], ["Ga", 0.7719, 0.5651, 0.9136], ["Ga", 0.4251, 0.077, 0.9671], ["O", 0.3176, 0.4629, 0.5104], ["O", 0.868, 0.6312, 0.6847], ["Ga", 0.219, 0.5859, 0.4808], ["O", 0.3079, 0.2354, 0.171], ["O", 0.2423, 0.9126, 0.7524], ["O", 0.8064, 0.0063, 0.9976], ["O", 0.4962, 0.5962, 0.962], ["Ga", 0.4357, 0.7085, 0.5962], ["Ga", 0.7595, 0.8088, 0.4756], ["Ti", 0.3371, 0.2149, 0.7546], ["Ga", 0.1223, 0.9814, 0.0464], ["Ga", 0.3386, 0.6177, 0.0027], ["Ga", 0.4137, 0.1398, 0.2685], ["O", 0.7101, 0.2585, 0.9933], ["O", 0.1896, 0.1676, 0.7301], ["O", 0.4145, 0.0698, 0.7945], ["Ti", 0.8623, 0.2768, 0.5038], ["Ga", 0.3893, 0.375, 0.1805], ["O", 0.4713, 0.6718, 0.4391], ["O", 0.0979, 0.1004, 0.1705], ["Ga", 0.9824, 0.2023, 0.9629], ["O", 0.0559, 0.979, 0.4104], ["O", 0.5831, 0.898, 0.7839], ["O", 0.0546, 0.061, 0.9173], ["O", 0.5171, 0.5661, 0.6539], ["O", 0.6809, 0.8045, 0.9803], ["Ga", 0.6879, 0.0717, 0.3521], ["Ti", 0.6818, 0.6037, 0.6539], ["O", 0.437, 0.5225, 0.2231], ["O", 0.1969, 0.8907, 0.1877], ["O", 0.4297, 0.8836, 0.5627], ["Ti", 0.4239, 0.6753, 0.2935], ["O", 0.7274, 0.4998, 0.0562], ["O", 0.0626, 0.4785, 0.8516], ["Ti", 0.3699, 0.8917, 0.1178], ["Ti", 0.8628, 0.8505, 0.9798], ["O", 0.3229, 0.7158, 0.13], ["O", 0.7786, 0.9695, 0.4468], ["O", 0.3192, 0.3889, 0.7976], ["O", 0.2321, 0.6536, 0.888], ["O", 0.5194, 0.3788, 0.0695]]}, "structure_after_r2scan": {"lattice_angstrom": [[11.425, 0.063, -0.071], [0.063, 11.237, -0.102], [-0.071, -0.102, 11.229]], "sites_fractional": [["O", 0.4207, 0.8494, 0.2849], ["O", 0.4794, 0.286, 0.2956], ["O", 0.9013, 0.5379, 0.2512], ["O", 0.4525, 0.8326, 0.9962], ["Ga", 0.942, 0.3941, 0.7787], ["Ga", 0.1492, 0.2609, 0.156], ["Ga", 0.408, 0.9226, 0.7273], ["Ga", 0.7592, 0.5571, 0.3367], ["O", 0.5704, 0.6828, 0.1865], ["O", 0.0067, 0.9575, 0.6724], ["O", 0.091, 0.6296, 0.0835], ["Ga", 0.681, 0.0628, 0.0974], ["O", 0.3031, 0.0555, 0.365], ["O", 0.6698, 0.6497, 0.8122], ["O", 0.5712, 0.4009, 0.5079], ["Ti", 0.5582, 0.7606, 0.8914], ["Ga", 0.9281, 0.7948, 0.7065], ["O", 0.02, 0.8569, 0.0131], ["O", 0.4495, 0.0409, 0.1412], ["Ga", 0.929, 0.5481, 0.5646], ["O", 0.9247, 0.3269, 0.372], ["Ga", 0.2275, 0.7464, 0.7517], ["O", 0.9337, 0.1417, 0.5394], ["Ga", 0.1977, 0.4018, 0.912], ["O", 0.7191, 0.2184, 0.4421], ["O", 0.8409, 0.791, 0.1398], ["Ga", 0.6124, 0.3256, 0.3722], ["O", 0.9166, 0.2807, 0.0971], ["O", 0.5289, 0.0657, 0.3859], ["O", 0.9334, 0.3887, 0.6155], ["O", 0.6746, 0.9541, 0.2195], ["O", 0.2825, 0.9876, 0.0054], ["O", 0.126, 0.2829, 0.9927], ["Ga", 0.0623, 0.6412, 0.9132], ["O", 0.2576, 0.6525, 0.3373], ["O", 0.8275, 0.871, 0.8153], ["O", 0.7775, 0.5352, 0.4983], ["O", 0.6635, 0.7477, 0.5826], ["O", 0.5685, 0.3533, 0.8085], ["Ga", 0.424, 0.9485, 0.4197], ["Ti", 0.9503, 0.671, 0.1629], ["Ga", 0.1218, 0.0269, 0.7659], ["O", 0.6856, 0.4282, 0.2669], ["Ti", 0.9507, 0.9792, 0.5172], ["O", 0.7402, 0.7203, 0.3336], ["O", 0.5884, 0.0564, 0.9637], ["O", 0.0624, 0.7317, 0.7731], ["O", 0.0578, 0.5415, 0.4649], ["Ga", 0.6836, 0.7954, 0.1816], ["O", 0.908, 0.8075, 0.5409], ["Ti", 0.4583, 0.3867, 0.9131], ["Ga", 0.0194, 0.4461, 0.3263], ["Ti", 0.7666, 0.3222, 0.1238], ["O", 0.8996, 0.6604, 0.9559], ["O", 0.1419, 0.3943, 0.2471], ["O", 0.3871, 0.2369, 0.9307], ["O", 0.413, 0.7573, 0.762], ["Ga", 0.1614, 0.0122, 0.2996], ["Ga", 0.5735, 0.5331, 0.1097], ["O", 0.2629, 0.6836, 0.6003], ["Ti", 0.4455, 0.415, 0.5952], ["Ga", 0.7207, 0.2807, 0.8315], ["O", 0.787, 0.4383, 0.8082], ["Ga", 0.1759, 0.7211, 0.2099], ["O", 0.9053, 0.2462, 0.8285], ["O", 0.3031, 0.4568, 0.028], ["O", 0.0294, 0.738, 0.2783], ["Ti", 0.6981, 0.9967, 0.8448], ["O", 0.7083, 0.1277, 0.7629], ["O", 0.7096, 0.181, 0.2109], ["O", 0.4092, 0.2563, 0.6231], ["Ga", 0.771, 0.5681, 0.9135], ["Ga", 0.4237, 0.0815, 0.9714], ["O", 0.322, 0.4614, 0.5101], ["O", 0.8645, 0.632, 0.6888], ["Ga", 0.2186, 0.5816, 0.4779], ["O", 0.3074, 0.2353, 0.1728], ["O", 0.2386, 0.9109, 0.7508], ["O", 0.8037, 0.0069, 0.9961], ["O", 0.4929, 0.5866, 0.9575], ["Ga", 0.4306, 0.7065, 0.5961], ["Ga", 0.7624, 0.8083, 0.4689], ["Ti", 0.3364, 0.2149, 0.7546], ["Ga", 0.1243, 0.9824, 0.0462], ["Ga", 0.339, 0.6166, 0.0013], ["Ga", 0.413, 0.1403, 0.2732], ["O", 0.7144, 0.2585, 0.9924], ["O", 0.1893, 0.1684, 0.7287], ["O", 0.412, 0.0684, 0.7968], ["Ti", 0.8642, 0.274, 0.5024], ["Ga", 0.392, 0.3727, 0.1753], ["O", 0.472, 0.6707, 0.4398], ["O", 0.0996, 0.1019, 0.1736], ["Ga", 0.9834, 0.2049, 0.9625], ["O", 0.0614, 0.9717, 0.4117], ["O", 0.5817, 0.8942, 0.7895], ["O", 0.0562, 0.0625, 0.9169], ["O", 0.5189, 0.5689, 0.6516], ["O", 0.6787, 0.7977, 0.9943], ["Ga", 0.688, 0.0695, 0.3531], ["Ti", 0.6818, 0.6091, 0.6474], ["O", 0.4407, 0.5199, 0.2234], ["O", 0.1975, 0.8904, 0.1876], ["O", 0.4267, 0.8823, 0.5653], ["Ti", 0.4251, 0.6741, 0.2923], ["O", 0.7277, 0.5023, 0.056], ["O", 0.062, 0.4772, 0.8519], ["Ti", 0.3687, 0.8911, 0.1197], ["Ti", 0.8653, 0.8501, 0.9814], ["O", 0.3224, 0.7144, 0.1307], ["O", 0.784, 0.97, 0.4459], ["O", 0.3181, 0.3918, 0.7983], ["O", 0.23, 0.6514, 0.8878], ["O", 0.5205, 0.3747, 0.0659]]}, "run_times": ["r²SCAN and HSE06 on the channel's crystal in our DFT code (8 atoms): 279 s on 16 vCPUs (AMD EPYC).", "melt, quench and vibrations of the glass with PET-MAD, 6 runs (114 atoms): 1,312 to 3,942 s each on 4 vCPUs (AMD EPYC, Intel Xeon).", "r²SCAN relaxation of the glass in our DFT code, 6 runs (114 atoms): 257 to 960 s each on 16 vCPUs (AMD EPYC, Intel Xeon).", "levels of the glass in our DFT code, once with HSE06 and twice with dielectric-dependent PBE0, 6 runs (114 atoms): 387 to 901 s each on 16 vCPUs (AMD EPYC, Intel Xeon).", "melt and quench of the insulator on the channel with PET-MAD, 10 runs (259 atoms): 632 to 3,123 s each on 16 vCPUs (AMD EPYC, Intel Xeon).", "r²SCAN relaxation of the stack in our DFT code, 10 runs (259 atoms): 286 to 473 s each on 16 vCPUs (AMD EPYC, Intel Xeon)."]}